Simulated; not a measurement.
{"formula": "C9H10BF3N3P", "space_group": "P2_1", "property": "effective masses", "method": {"name": "r²SCAN+rVV10 without spin–orbit coupling or phonons, as the bare bands' conductivity masses, averaged over each edge's carriers at 300 K", "program": "The DFT code and BoltzTraP2 26.3.1"}, "notes": ["A carrier's mass is the harmonic mean over directions.", "The distance to the next band is the least at one k-point, among the states within 0.1 eV of the edge.", "Values are capped at 50 mₑ. A heavier mass is only rough, and the interpolation's noise can make it far too light.", "Coordinates of k are in the reciprocal axes of the conventional cell.", "The remaining notes are on the crystal's structure and ground state.", "In a crystal of molecules, the gap in r²SCAN+rVV10 was typically 35 to 45% narrower than by G₀W₀ in our tests."], "caution": "The crystal's structure or ground state is in some doubt; see the notes after the results.", "values": {"electron_mass_mₑ": 3.9, "electron_masses_by_direction_mₑ": {"along a": 1.4, "along b": 16, "normal to the ab plane": "over 50"}, "electron_density_of_states_mass_mₑ": 4.8, "effective_density_of_conduction_states_at_300_K_per_cm3": 2.6e+20, "conduction_bottom_at": "zone-boundary point k = (0.5, 0, −0.5)", "distance_to_the_next_conduction_band_eV": 0.0, "hole_mass_mₑ": 5.6, "hole_masses_by_direction_mₑ": {"along a": 2.5, "along b": 7.6, "normal to the ab plane": "over 50"}, "hole_density_of_states_mass_mₑ": 9.1, "effective_density_of_valence_states_at_300_K_per_cm3": 6.9e+20, "valence_top_at": "zone-boundary point k = (0.5, 0.5, −0.5)", "distance_to_the_next_valence_band_eV": 0.0}, "structure": {"cell": {"a": 5.476, "b": 8.464, "c": 11.784, "beta": 94.47}, "sites": [["C", "2a", 0.0086, 0, 0.4734], ["C", "2a", 0.0841, 0.0906, 0.3834], ["C", "2a", 0.0834, 0.1749, 0.8468], ["C", "2a", 0.0697, 0.5945, 0.7277], ["C", "2a", 0.1506, 0.9931, 0.576], ["C", "2a", 0.3018, 0.176, 0.3979], ["C", "2a", 0.3696, 0.0773, 0.5899], ["C", "2a", 0.444, 0.1695, 0.5013], ["C", "2a", 0.4725, 0.2122, 0.9685], ["H", "2a", -0.0138, 0.6674, 0.7904], ["H", "2a", 0.1615, 0.4339, 0.5371], ["H", "2a", 0.091, 0.9233, 0.6457], ["H", "2a", 0.3573, 0.2494, 0.3288], ["H", "2a", 0.2535, 0.64, 0.7185], ["H", "2a", 0.3967, 0.2061, 0.0511], ["H", "2a", 0.3813, 0.7989, 0.0288], ["H", "2a", 0.3873, 0.7368, 0.4878], ["H", "2a", 0.5196, 0.5699, 0.3297], ["H", "2a", 0.4639, 0.5961, 0.056], ["B", "2a", -0.0527, 0.4906, 0.1176], ["P", "2a", 0.1047, 0.7823, 0.2468], ["N", "2a", 0.1002, 0.4339, 0.7748], ["N", "2a", 0.2786, 0.2637, 0.8841], ["N", "2a", 0.2924, 0.4089, 0.845], ["F", "2a", -0.0617, 0.4754, 0.9988], ["F", "2a", 0.2436, 0.9023, 0.8407], ["F", "2a", 0.1737, 0.4351, 0.1667]], "relaxed_in": "r²SCAN+rVV10", "starting_structure": "a measured one from the Crystallography Open Database"}, "ground_state": {"method": "r²SCAN+rVV10", "program": "dft", "energy_above_hull_meV_per_atom": 285, "magnetic_order": "none"}, "notes_on_the_results": {"notes": ["Electrons, whose edge lies at the zone-boundary point k = (0.5, 0, −0.5): 1.44 mₑ along a, 15.9 along b and 51 normal to the ab plane, with a harmonic mean of 3.87. Their density-of-states mass, with all bands and valleys, is 4.75 mₑ. At the edge's own wavevector, the next band lies 0.09 eV higher. Among the states within 0.1 eV of the edge, that vertical distance falls to zero.", "Holes, whose edge lies at the zone-boundary point k = (0.5, 0.5, −0.5): 2.47 mₑ along a, 7.58 along b and 390 normal to the ab plane, with a harmonic mean of 5.56. Their density-of-states mass, with all bands and valleys, is 9.08 mₑ. Two bands meet at the edge, to within 5 meV.", "The remaining notes are on the crystal's structure and ground state.", "The crystal's relaxation moved far from the starting structure.", "Its volume ends 6% smaller than in the measured structure from which it began. The calculation leaves out thermal and zero-point expansion."], "on_the_method": {"known_error": "We have no test on crystals of molecules or on bands as narrow as its electrons' and holes', whose masses depend strongly on the functional, and whose real carriers often hop as small polarons."}}, "run_times": {"this_property": ["r²SCAN+rVV10 single point with band energies, 5 runs (54 atoms, 24 k-points): from 20 s (bands at 33 k-points) to 90 s (bands at 320 k-points) on 16 vCPUs (AMD EPYC), summing to 4.7 min.", "BoltzTraP2, band interpolation and Boltzmann transport (54 atoms, 6 bands, 377 irreducible k-points): 3 s on 4 vCPUs (AMD EPYC).", "Together these used 75 vCPU-minutes."]}}